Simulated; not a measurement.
{"property": "capture of carriers at a defect's level", "host": "monoclinic HfO₂", "formula": "HfO2", "space_group": "P2_1/c", "defect": "Mg on a site of Hf next to Nb on a site of Hf", "symbol": "Mg_Hf–Nb_Hf", "level": "(-2/-3)", "series": ["Capture at the levels of Mg_Hf–Nb_Hf in monoclinic HfO₂", "Capture at the (-2/-3) level of Mg_Hf in monoclinic HfO₂, alone and with a neighbouring defect", "Capture at the (-2/-3) level of Nb_Hf in monoclinic HfO₂, alone and with a neighbouring defect"], "method": "Every value is calculated by DFT, and not measured, in our plane-wave PAW DFT code. Each is under its method's name: the screened hybrid HSE06; DD-r²SCAN, which is r²SCAN with a share of 1/ε∞ = 0.22 of unscreened exact exchange; the middle-range hybrid HISS; or plain r²SCAN, whose gap is too narrow. The cell has 144 sites, on r²SCAN's lattice, with one mean-value k-point and smooth cutoffs centred on 510 eV (HSE06 and HISS) and 540 eV (DD-r²SCAN and r²SCAN). Each charge's start came from a search of many sites, shapes and spins in r²SCAN and HSE06, on an earlier build. HSE06 relaxed those starts. To find two states that a downhill path joins, one charge's structure is then given the other charge and relaxed. Each method relaxed both states at those spins, and followed each along the line through the minima, with closed shells kept unpolarised. Lower electronic states were searched for at both minima's structures, and not at the other points. The points take a looser SCF tolerance than the default, which moved a test's energy by under 0.2 meV. Where the carrier leaves its orbital on the defect, the difference of the two curves is extended as a straight line. Levels have Kumagai and Oba's correction (Phys. Rev. B 89, 195205), and count from that method's own band edges. The ions beyond the cell are added, as a second vibration that a point charge displaces, to the relaxation energies, Huang–Rhys factors, light, barriers and cross-sections. Cross-sections follow Alkauskas, Yan and Van de Walle (Phys. Rev. B 90, 075202), on each method's anharmonic curves. All take HSE06's electron–phonon coupling with the bands within 26 meV of the edge, uncorrected for the cell's charge, and a point charge's Sommerfeld factor at HSE06's harmonic mean mass. That analysis is by our own code. There is no spin–orbit coupling, dispersion term, vibrational entropy or narrowing of the gap by vibrations.", "lab_check": {"result": "This kind missed most of the marks that were set before it was compared with measurements. Only its levels passed. The figures are HSE06's, mostly for Si, Ge and GaN, and no gate oxide or silicon nitride was checked.", "levels": "Passed in HSE06 and DD-r²SCAN, and missed in the other two. 55 of 57 were found, and missed by 0.13 eV on average (10% of the gap), and by up to 0.67. DD-r²SCAN's missed by 0.13, HISS's by 0.18 and r²SCAN's by 0.28. Differences within a host missed by 0.14 eV, which is 90% of their mean size, though those over 0.2 eV had the right sign in 93% of pairs. The only three in oxides (Ga₂O₃ and ZnO) were all about 0.4 eV too shallow (34 to 71% of their depth). HSE06's gaps of GaN and AlN are 8% too narrow, and the other hybrids' 5 to 16% too wide. Oxides' gaps may be further off.", "relaxation_energies": "Missed. 20 were too large by 0.17 eV on average (53% of the measured mean), as an offset and not a factor, and the other hybrids' were larger still. In GaN about 0.07 eV of that comes from how the measured ones are defined. Changes within a host were good to 28%, and those over 0.1 eV had the right sign in 96% of pairs. Ten phonon energies were 37% too low, largely as they leave out the ions beyond the cell.", "light": "Missed. All 16 energies were too low, by 0.45 eV on average (17%; DD-r²SCAN's missed by 12% and HISS's by 11%) and by up to 1.3 in ZnO, though changes over 0.2 eV within a host all had the right sign. Ten widths in GaN were within 11% on average, but their order was unreliable.", "cross_sections": "Missed badly. 30 of 44 got a value. The 16 that release under three times their relaxation energy were off by a median factor of 10, and by up to 10⁵. The other 14 were off by a median factor of about 6,000, and by up to 10¹⁰ or more, nearly all too low, as were all 7 at attractive centres.", "barriers": "Missed. The cross-sections' own had a value for only 11, which missed by 0.02 eV on average, or as much as their size. Of the 16 classical barriers on the curves, 8 were under 0.1 eV, and the rest were 0.12 to 2.3 eV. So a high barrier or a small cross-section here doesn't show that the real capture is slow."}, "known_error": "A random sample, of 69 levels of 25 defects, was repeated in HSE06 in a cell about twice as large, at one k-point. In gaps over 2 eV the levels moved by 0.3% of the gap on average, the relaxation energies by 1.5% of their mean and the barriers by 5% of theirs. In narrower gaps those were 1.3%, 7% and 27%, the last mostly in a few cases. Cross-sections typically moved under twofold, but at worst by over 10⁵ (in Ge). By the later, fuller set of those repeats, about one in nine distances between the minima, and one in seven Huang–Rhys factors, moved by 10% or more. Searching 26 crossings in all coordinates changed their barriers by about 20% of their mean, and lowered 5 by over 0.1 eV. In a small cell, VASP's HSE06 repeated 172 sums of the two relaxation energies to 0.3% of their mean in the wider gaps, and to 0.5% in the narrower. In one more it ended in another electronic state, and was 55% higher. A barrier that rests on an extended curve is rough. Searching 61 defects again, with three times the random moves, found a lower state at 7 of their 183 stable charges (4%).", "definitions": "Q is the mass-weighted distance along the straight line from the higher charge's minimum (x = 0) to the lower's (x = 1). A charge's relaxation energy is its energy at the other's structure above its own minimum. Its phonon energy is from the cell's curvature along Q about that minimum, and its Huang–Rhys factor counts the phonons in its relaxation. A barrier on the curves is the least classical energy at which the two states meet, with the carrier at its band's edge. Tunnelling or a crossing off the line can make a real activation energy far lower, and a repulsive centre's field adds to it. Marcus's is (released − λ)²/4λ, for the mean relaxation energy λ, where the two are within twofold. A capture is inverted if it releases more than the final charge's relaxation energy. Light's energies are vertical ones, between the level and that band's edge. They're given where they lie in the gap and both charges keep the carrier on the defect, and don't show that it glows. A width is at half height, for a Gaussian. It takes one vibration along the line for all those in the cell, and so is narrower than they would give wherever soft and stiff ones both take part. A cross-section is for direct capture by many phonons alone, into one final structure, and is the coefficient over √(3kT/m), with the density-of-states mass. It leaves out capture through excited or hydrogen-like states, other vibrations, Auger capture and light, so a real one can be far larger. The carrier is taken to be in its band, though many oxides trap holes by themselves. A host's atom between the sites, with an empty site beside it, has sometimes just swung aside by about 1 Å, with its bonds whole. A small v is a vacancy.", "notes_with_values_in_HSE06_unless_they_name_another_method": ["In this host HSE06 traps a hole with no defect, about 0.11 eV from its band's edge. So a defect binds one only by as much as its level is deeper than that.", "Some of these results are doubtful; see the notes after them."], "band_gap_eV": {"HSE06": 5.72, "DD-r²SCAN": 6.58, "HISS": 6.58, "r²SCAN": 4.59}, "level_above_valence_band_eV": {"HSE06": 5.04, "DD-r²SCAN": 5.39, "HISS": 5.59, "r²SCAN": 4.24}, "distance_between_the_minima_u½Å": {"HSE06": 1.44, "DD-r²SCAN": 1.45, "HISS": 1.42, "r²SCAN": 1.41}, "longest_move_of_an_atom_Å": {"HSE06": 0.09, "DD-r²SCAN": 0.09, "HISS": 0.09, "r²SCAN": 0.08}, "part_of_each_relaxation_energy_from_ions_beyond_the_cell_eV": 0.28, "states": [{"charge": -2, "net_spin_μB": 1, "structure_in_HSE06": "One Mg lies on a 7-fold site of Hf, with 7 O at 2.03 to 2.53 Å. One Nb lies on a 7-fold site of Hf, with 7 O at 1.98 to 2.27 Å. Those two atoms are 3.14 Å apart.", "relaxation_energy_eV": {"HSE06": 0.91, "DD-r²SCAN": 0.96, "HISS": 1.01, "r²SCAN": 0.81}, "phonon_energy_meV": {"HSE06": 51, "DD-r²SCAN": 53, "HISS": 56, "r²SCAN": 48}, "Huang_Rhys_factor": {"HSE06": 16.0, "DD-r²SCAN": 16.0, "HISS": 16.0, "r²SCAN": 14.0}}, {"charge": -3, "net_spin_μB": 2, "structure_in_HSE06": "One Mg lies on a 7-fold site of Hf, with 7 O at 2.00 to 2.57 Å. One Nb lies on a 7-fold site of Hf, with 7 O at 2.05 to 2.30 Å. Those two atoms are 3.14 Å apart.", "relaxation_energy_eV": {"HSE06": 0.86, "DD-r²SCAN": 0.93, "HISS": 0.98, "r²SCAN": 0.73}, "phonon_energy_meV": {"HSE06": 49, "DD-r²SCAN": 51, "HISS": 54, "r²SCAN": 45}, "Huang_Rhys_factor": {"HSE06": 15.0, "DD-r²SCAN": 16.0, "HISS": 16.0, "r²SCAN": 13.0}}], "electron_capture": {"reaction": "Mg_Hf–Nb_Hf(-2) + e⁻ → Mg_Hf–Nb_Hf(-3)", "centre": "repulsive", "energy_released_eV": {"HSE06": 0.68, "DD-r²SCAN": 1.19, "HISS": 0.99, "r²SCAN": 0.34}, "barrier_on_the_curves_eV": {"HSE06": 0.01, "DD-r²SCAN": 0.02, "HISS": 0.0, "r²SCAN": 0.06}, "Marcus's_barrier_eV": {"HSE06": 0.01, "DD-r²SCAN": 0.02, "HISS": 0.0, "r²SCAN": 0.06}, "emitted_light_eV": {"DD-r²SCAN": 0.27}, "absorbed_light_that_frees_the_carrier_eV": {"HSE06": 1.59, "DD-r²SCAN": 2.15, "HISS": 2.0, "r²SCAN": 1.15}, "direct_multiphonon_cross_section_at_300_K_cm²": {"HSE06": 3.8e-19, "DD-r²SCAN": 3.7e-19, "HISS": 4.9e-19, "r²SCAN": 7.4e-20}, "its_range_among_the_hybrids_in_decades": 0.1, "in_HSE06": {"coupling_eV_per_u½Å": 0.024, "coupling_taken_at": "Mg_Hf–Nb_Hf(-3)", "Sommerfeld_factor_at_300_K": 0.00016, "coefficient_at_300_K_cm³_per_s": 3.5e-12, "cross_section_cm²": {"150 K": 2.9e-20, "450 K": 1.2e-18}, "its_activation_energy_near_300_K_eV": 0.08}}, "hole_capture": {"reaction": "Mg_Hf–Nb_Hf(-3) + h⁺ → Mg_Hf–Nb_Hf(-2)", "centre": "attractive", "energy_released_eV": {"HSE06": 5.04, "DD-r²SCAN": 5.39, "HISS": 5.59, "r²SCAN": 4.24}, "barrier_rests_on_an_extended_curve_in": "HSE06, DD-r²SCAN, HISS and r²SCAN", "barrier_on_the_curves_eV": {"HSE06": "over 2.5", "DD-r²SCAN": "over 2.5", "HISS": "over 2.5", "r²SCAN": "over 2.5"}, "Marcus's_barrier_eV": {"HSE06": "over 2.5", "DD-r²SCAN": "over 2.5", "HISS": "over 2.5", "r²SCAN": "over 2.5"}, "emitted_light_eV": {"HSE06": 4.13, "DD-r²SCAN": 4.43, "HISS": 4.58, "r²SCAN": 3.43}, "its_width_at_0_K_eV": {"HSE06": 0.55, "DD-r²SCAN": 0.57, "HISS": 0.59, "r²SCAN": 0.52}, "absorbed_light_that_frees_the_carrier_eV": {"DD-r²SCAN": 6.32, "HISS": 6.57}, "doubts_on_the_cross_section": "In HSE06 the capture releases over three times its relaxation energy, where one vibration gives far too little, and other routes usually take over. An attractive centre often captures much faster through its hydrogen-like states.", "direct_multiphonon_cross_section_at_300_K_cm²": {"HSE06": "under 1e-24", "DD-r²SCAN": "under 1e-24", "HISS": "under 1e-24", "r²SCAN": "under 1e-24"}, "in_HSE06": {"coupling_eV_per_u½Å": 0.032, "coupling_taken_at": "Mg_Hf–Nb_Hf(-2)", "Sommerfeld_factor_at_300_K": 45.0}}, "agreement_between_methods": {"the_level_lies": {"in the gap's upper half": "HSE06, DD-r²SCAN, HISS and r²SCAN"}, "the_lower_barrier_on_the_curves_is": {"the electron's": "HSE06, DD-r²SCAN, HISS and r²SCAN"}, "the_electron's_capture_is": {"not inverted": "HSE06 and r²SCAN", "inverted": "DD-r²SCAN and HISS"}, "the_hole's_capture_is": {"inverted": "HSE06, DD-r²SCAN, HISS and r²SCAN"}, "range_of_λ_among_the_hybrids_as_percent_of_its_mean": 12}, "atoms_in_HSE06": {"orbital_that_takes_the_carrier": "By Löwdin's projections at x = 0.5 and one k-point, which can make like atoms differ, it has 73% on Nb1 (mostly d), and 1% on the half of the atoms that is furthest from the defect.", "bonds_and_near_distances_that_change_most_Å_from_-2_to_-3": ["O3–Nb1 2.012 → 2.128", "O2–Nb1 1.986 → 2.073", "O1–Nb1 1.981 → 2.053", "Hf3–O3 2.066 → 1.995", "Hf2–O3 2.118 → 2.059", "Hf1–O2 2.001 → 1.944"], "columns": "atom | place at x = 0, in Å from the defect's middle | move to x = 1, in Å | moments at x = 0 and 1, in μB | Bader charges likewise", "nearest_atoms": ["Mg1 | -1.17 0.21 -1.02 | 0.02 -0.02 0.03 | 0.00 0.01 | 1.77 1.77", "Nb1 | 1.17 -0.21 1.02 | 0.07 0.02 0.00 | 0.76 1.47 | 2.55 2.13", "O1 | -0.45 0.93 0.87 | -0.04 0.00 -0.01 | 0.03 0.03 | -1.34 -1.37", "O2 | 0.56 -0.82 -0.77 | -0.04 -0.06 -0.03 | 0.01 0.03 | -1.34 -1.37", "O3 | 0.04 -1.67 1.81 | -0.02 -0.06 0.01 | 0.02 0.05 | -1.33 -1.34", "O4 | -0.10 1.78 -1.84 | 0.01 0.00 0.00 | 0.00 0.00 | -1.39 -1.40", "O5 | 1.85 1.30 2.48 | 0.03 0.05 0.06 | 0.02 0.04 | -1.40 -1.41", "O6 | 2.85 -1.30 0.08 | 0.07 -0.02 -0.04 | 0.02 0.04 | -1.40 -1.41", "O7 | -1.92 -1.21 -2.55 | -0.01 -0.01 0.00 | 0.00 0.00 | -1.43 -1.43", "O8 | -2.84 1.38 -0.10 | -0.03 0.00 0.00 | 0.00 0.00 | -1.44 -1.44", "O9 | -2.37 -1.34 0.11 | -0.01 -0.01 0.00 | 0.00 0.00 | -1.42 -1.42", "O10 | 2.30 1.37 -0.14 | 0.03 0.04 -0.01 | 0.01 0.03 | -1.40 -1.40", "O11 | 2.33 -1.21 2.69 | 0.06 -0.02 0.03 | 0.01 0.03 | -1.39 -1.41", "O12 | -2.48 1.38 -2.84 | 0.00 0.00 0.00 | 0.00 0.00 | -1.41 -1.41", "Hf1 | 1.65 -2.32 -1.53 | -0.01 0.01 0.01 | 0.01 0.03 | 2.75 2.72", "Hf2 | 0.78 -2.33 3.68 | -0.01 0.02 -0.03 | 0.01 0.02 | 2.76 2.75", "Hf3 | -1.69 -2.76 1.49 | 0.02 0.01 0.01 | 0.01 0.02 | 2.76 2.74"]}, "curves_in_HSE06": {"columns": "x | Q in u½Å | the cell's energy in eV above its own minimum, of Mg_Hf–Nb_Hf(-2) | of Mg_Hf–Nb_Hf(-3). Brackets mark a point that the curve leaves out, as one charge's electrons are changing their state there or before it, and a dash one that wasn't obtained.", "points": ["-1.95 | -2.82 | 2.565 | –", "-1.44 | -2.08 | 1.402 | –", "-0.95 | -1.37 | 0.606 | (1.752)", "-0.47 | -0.68 | 0.144 | (1.194)", "0.00 | 0.00 | 0.000 | 0.577", "0.25 | 0.36 | 0.040 | 0.328", "0.50 | 0.72 | 0.159 | 0.146", "0.75 | 1.08 | 0.354 | 0.037", "1.00 | 1.44 | 0.624 | 0.000", "1.49 | 2.15 | 1.355 | 0.140", "2.01 | 2.90 | (2.409) | 0.598", "2.55 | 3.68 | – | 1.397", "3.12 | 4.50 | – | 2.596"]}, "host_crystal": {"primitive_cell_Å": ["5.1136 0.0000 -0.0068", "0.0000 5.1816 0.0000", "-0.8647 0.0000 5.2237"], "supercell_matrix": [[-1, 2, -1], [1, 2, 1], [2, -1, -1]], "nearest_image_Å": 12.4, "means_over_directions_in_r²SCAN": {"optical_permittivity": 4.55, "static_permittivity": 17.6, "mean_longitudinal_optical_phonon_meV": 83}, "masses_of_one_band_and_valley_in_HSE06": {"electron": {"density_of_states": 1.6, "harmonic_mean": 1.3}, "hole": {"density_of_states": 3.1, "harmonic_mean": 2.7}}}, "notes_on_the_results": {"notes_with_values_in_HSE06_unless_they_name_another_method": ["In the search for starts this pair at -3 lay above its separated parts at every Fermi level, so there it isn't bound, and would last only while they can't move."]}, "run_times": ["HSE06 relaxation and search for lower electronic states in our DFT code, 3 runs (144 atoms): 45 to 62 s each on one H100.", "HSE06 in our DFT code: both charges' relaxations, the points of both curves, and the searches for lower electronic states (144 atoms): 433 s on one H100.", "HSE06 relaxation of the perfect supercell, and band edges in the primitive cell, in our DFT code (144 atoms): 19 s on one H200.", "HSE06 electron–phonon couplings with the band edges in our DFT code (144 atoms): 234 s on one H100.", "DD-r²SCAN in our DFT code: both charges' relaxations, the points of both curves, and the searches for lower electronic states (144 atoms): 436 s on one H100.", "DD-r²SCAN relaxation of the perfect supercell, and band edges in the primitive cell, in our DFT code (144 atoms): 17 s on one H200.", "HISS in our DFT code: both charges' relaxations, the points of both curves, and the searches for lower electronic states (144 atoms): 489 s on one H100.", "HISS relaxation of the perfect supercell, and band edges in the primitive cell, in our DFT code (144 atoms): 49 s on one H200.", "r²SCAN in our DFT code: both charges' relaxations, the points of both curves, and the searches for lower electronic states (144 atoms): 1,754 s on 32 vCPUs (AMD EPYC 9755).", "r²SCAN relaxation of the perfect supercell, and band edges in the primitive cell, in our DFT code (144 atoms): 20 s on 32 vCPUs (AMD EPYC)."]}